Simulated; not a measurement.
{"formula": "Cd3(C4O4)2(OH)2", "space_group": "C2/m", "property": "relaxed structure and formation energy", "method": {"name": "r²SCAN+rVV10", "program": "dft", "known_error": "On molecular and organic crystals with hydrogen in our tests, none with a Hubbard U, it put 14 formation energies 0.1 eV per atom below their measured enthalpies, and made volumes 5% too small, on average. Its competing phases and elements may have used any of our builds. Put on one zero, their energies agreed within 0.13 meV per atom in nine of ten, but about one magnetic run in fifty ended in another state."}, "notes": ["A learned potential took the relaxation's first steps, and DFT finished it. No distortion of lower symmetry was looked for, except any that an order of spins or orbitals brings, so the crystal may be unstable against one.", "The hull is built from a list of measured and predicted phases of these elements, in the same method. Most of those were relaxed by a learned potential and then loosely by DFT, which in a few left the potential's cell as it was.", "A label such as Cd1 counts that element's sites, in the structure's order.", "The formation energy is relative to hcp Cd, H₂ molecules, graphite and O₂ molecules.", "Our list of phases has no other structure of this formula, so none was compared.", "The gap of an oxide of Zn, Cd, In or tetravalent Sn in r²SCAN+rVV10 is often half the real one."], "values": {"formation_energy_eV_per_atom": -0.835, "energy_above_hull_meV_per_atom": 313, "cohesive_energy_eV_per_atom": 5.13, "band_gap_eV": 2.34, "gap_is_direct": true, "least_direct_gap_eV": 2.34, "density_g_per_cm3": 3.72, "volume_Å3_per_atom": 11.55, "magnetic_order": "none", "dimensions_of_bonding": 3, "is_polar": false, "nearest_neighbours_Å": {"H–O": 0.97, "C–O": 1.24, "Cd–O": 2.19}, "neighbours": {"Cd1, Cd2 and Cd3": "6 O at 2.19 to 2.40 Å [CdO₆ octahedron, angles 71 to 110°]", "H1": "1 O at 0.97 Å, facing 2 O at 2.29 Å (O–H···O 140°)", "H2": "1 O at 0.97 Å", "C1, C2, C3, C4 and C5": "1 O at 1.24 to 1.27 Å and 2 C at 1.45 to 1.48 Å", "O1 and O2": "1 H at 0.97 Å and 3 Cd at 2.19 to 2.28 Å", "O3, O4 and O7": "1 C at 1.26 to 1.27 Å and 2 Cd at 2.32 to 2.40 Å", "O5 and O6": "1 C at 1.24 Å and 1 Cd at 2.25 to 2.27 Å (C–O–Cd 127 to 132°)"}, "shortest_distances_of_other_pairs_Å": {"Cd–Cd": 3.5}, "lowest_mixture_of_other_formulas": [{"formula": "CdCO3", "space_group": "R-3c", "share_of_atoms": 0.652, "formation_energy_eV_per_atom": -1.547, "structure_is_from": "the Materials Project"}, {"formula": "C", "share_of_atoms": 0.217}, {"formula": "H2O", "space_group": "R-3", "share_of_atoms": 0.13, "formation_energy_eV_per_atom": -1.067, "structure_is_from": "the Materials Project"}], "energy_above_that_mixture_meV_per_atom": 313}, "measured": ["Measured at 291 K: a = 13.237 Å, b = 7.175 Å, c = 12.769 Å and β = 117.34° (Zheng et al., CrystEngComm, 2010; COD 7211953). The relaxed volume is 1.4% smaller. In the measured cell, the relaxed fractional coordinates put every atom but H within 0.04 Å of its measured place, and every H within 0.18 Å. A measured place of H is often rough, above all where it was found with X-rays, which hardly see H and put it too near the atom that it is bonded to.", "Measured: volume 11.71 Å³/atom (291 K, diffraction)."], "structure": {"cell": {"a": 13.026, "b": 7.18, "c": 12.684, "beta": 116.44}, "sites": [["Cd", "4e", 0.25, 0.25, 0], ["Cd", "4f", 0.25, 0.25, 0.5], ["Cd", "4i", 0.2092, 0, 0.2152], ["H", "4i", 0.0796, 0, 0.9678], ["H", "4i", 0.3658, 0, 0.4417], ["C", "4i", 0.3723, 0, 0.7353], ["C", "4i", 0.4748, 0, 0.1145], ["C", "8j", 0.0099, 0.103, 0.6363], ["C", "8j", 0.0537, 0.3562, 0.1848], ["C", "8j", 0.1243, 0.1013, 0.7355], ["O", "4i", 0.161, 0, 0.021], ["O", "4i", 0.2829, 0, 0.4078], ["O", "4i", 0.2844, 0, 0.6374], ["O", "4i", 0.3768, 0, 0.0277], ["O", "8j", 0.0544, 0.1837, 0.1756], ["O", "8j", 0.0579, 0.2297, 0.4189], ["O", "8j", 0.1914, 0.2272, 0.7989]], "relaxed_in": "r²SCAN+rVV10", "before_relaxation": {"source": "a measured one from the Crystallography Open Database", "space_group": "C2/m", "cell": {"a": 13.237, "b": 7.175, "c": 12.769, "beta": 117.34}, "sites": [["Cd", "4e", 0.25, 0.25, 0], ["Cd", "4f", 0.25, 0.25, 0.5], ["Cd", "4i", 0.2092, 0, 0.2144], ["H", "4i", 0.0916, 0, 0.9756], ["H", "4i", 0.3518, 0, 0.439], ["C", "4i", 0.3693, 0, 0.7334], ["C", "4i", 0.4738, 0, 0.1135], ["C", "8j", 0.0084, 0.1032, 0.6365], ["C", "8j", 0.0554, 0.3559, 0.1845], ["C", "8j", 0.1236, 0.101, 0.7356], ["O", "4i", 0.1629, 0, 0.0205], ["O", "4i", 0.281, 0, 0.4067], ["O", "4i", 0.2831, 0, 0.637], ["O", "4i", 0.377, 0, 0.0301], ["O", "8j", 0.0563, 0.1841, 0.1745], ["O", "8j", 0.0594, 0.2282, 0.4191], ["O", "8j", 0.1905, 0.2275, 0.7988]]}}, "notes_on_the_results": {"notes": ["Through its 6 O, Cd1 shares edges with 4 Cd. Through their 6 O, Cd2 and Cd3 each share edges with 2 Cd, and corners with 2 Cd (Cd–O–Cd 119°). That count leaves out C.", "No moments survive from a start with parallel spins.", "The band gap is direct, at Γ. The valence bands are as high at the zone-boundary point k = (1, 0, 0), to within 0.01 eV. Here k is in the reciprocal axes of the conventional cell."]}, "run_times": {"relaxation_and_ground_state": ["The learned potential PET-MAD, first guess at the structure, which DFT may not use (46 atoms): 24 s on 4 vCPUs (AMD EPYC).", "r²SCAN+rVV10 single point, 2 runs (46 atoms): 18 s (25 k-points, spin-polarised) and 20 s (81 k-points) on 16 vCPUs (AMD EPYC).", "r²SCAN+rVV10 relaxation (46 atoms, 25 k-points, 8 steps): 19 s on 16 vCPUs (AMD EPYC).", "r²SCAN+rVV10 single point with band energies, 2 runs (46 atoms, 24 k-points): 9 s (bands at 10 k-points) and 27 s (bands at 55 k-points) on 16 vCPUs (AMD EPYC).", "Together these used 26 vCPU-minutes."]}}